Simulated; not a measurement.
{"material": "amorphous Zn₅₆Sn₃₄W₁₀ oxide", "nominal_atomic_percent": {"O": 60.63, "Sn": 13.39, "W": 3.94, "Zn": 22.05}, "how_its_cells_were_made": "The learned potential PET-MAD-S 1.6 cooled 6 melts of about 100 atoms (starting temperature 3300 to 3600 K) at 73 to 78 K/ps, with its pressure corrected to DFT's, to 45% of their starting temperature, and then to 300 K in a few ps. VASP, in r²SCAN+rVV10 without spin, then relaxed each glass's atoms and volume at 0 K. Springs kept the hot anions from pairing. So fast a quench leaves more disorder than a real glass has, and the composition may really crystallise or unmix.", "cell": "Number 2 of 6. One cell's values scatter about the glass's.", "atoms_in_the_cell": {"O": 62, "Sn": 14, "W": 4, "Zn": 22}, "structure": {"method": "A learned potential's quench, last relaxed in r²SCAN+rVV10 by our DFT code.", "cubic_cell_side_angstrom": 10.729, "positions_angstrom": {"O": [[4.37, 0.77, 1.44], [1.11, 1.5, 4.63], [0.99, 6.68, 3.12], [4.84, 9.31, 7.74], [1.83, 1.22, 1.95], [6.28, 9.56, 2.48], [1.85, 7.1, 5.72], [8.19, 2.57, 9.55], [10.54, 5.7, 7.08], [4.29, 3.29, 2.51], [5.36, 9.0, 10.51], [7.38, 7.42, 7.56], [1.89, 6.51, 0.12], [2.31, 5.3, 8.16], [6.02, 2.74, 0.43], [10.16, 3.23, 6.91], [1.49, 9.32, 3.56], [9.53, 0.95, 7.92], [7.42, 4.5, 7.07], [10.27, 7.92, 0.78], [4.78, 6.09, 0.89], [9.97, 0.44, 2.69], [4.05, 1.11, 7.16], [10.65, 1.61, 0.12], [4.99, 6.5, 8.84], [7.11, 1.27, 3.29], [6.17, 6.87, 3.07], [1.51, 4.43, 5.32], [6.77, 2.01, 6.65], [5.02, 3.76, 8.01], [7.02, 8.35, 5.16], [3.95, 2.87, 5.19], [7.83, 10.73, 0.39], [7.56, 7.52, 0.5], [9.87, 7.02, 9.26], [3.83, 8.46, 2.46], [2.04, 8.09, 8.49], [1.97, 2.72, 7.65], [7.8, 5.13, 10.01], [9.77, 5.39, 1.14], [1.54, 3.67, 1.9], [3.57, 5.7, 3.51], [4.13, 8.3, 5.26], [0.17, 4.1, 9.47], [3.84, 0.29, 3.99], [8.69, 2.57, 1.4], [7.2, 4.7, 1.85], [6.42, 4.06, 4.21], [0.02, 9.95, 9.46], [7.37, 10.16, 8.03], [3.5, 3.87, 10.28], [2.88, 1.41, 10.08], [8.94, 8.74, 3.04], [2.01, 9.53, 0.61], [5.5, 1.1, 9.1], [8.99, 5.93, 4.68], [4.85, 5.56, 6.03], [8.94, 10.59, 5.31], [10.18, 8.74, 6.74], [5.91, 10.66, 5.68], [1.88, 10.37, 6.48], [9.93, 3.38, 3.53]], "Sn": [[3.14, 2.52, 1.05], [5.69, 3.72, 6.07], [5.61, 7.93, 1.42], [5.34, 5.08, 2.7], [8.11, 10.45, 2.41], [2.84, 1.17, 5.55], [2.74, 7.51, 3.94], [3.74, 2.46, 8.68], [9.17, 0.72, 9.82], [10.7, 2.22, 2.06], [2.88, 10.25, 2.29], [8.28, 9.07, 6.52], [1.0, 8.25, 10.17], [3.5, 5.83, 9.91]], "W": [[9.0, 6.57, 0.02], [0.75, 4.16, 7.87], [7.58, 3.5, 0.39], [5.72, 0.14, 7.49]], "Zn": [[0.1, 3.02, 5.16], [5.39, 9.43, 4.24], [8.28, 4.34, 3.58], [1.0, 5.5, 1.56], [0.02, 10.55, 4.46], [2.98, 5.54, 6.31], [8.39, 2.7, 7.6], [7.56, 1.15, 5.12], [5.23, 1.57, 3.1], [0.23, 10.48, 7.46], [0.65, 7.4, 7.32], [0.24, 5.88, 4.82], [0.02, 8.34, 2.61], [8.61, 5.92, 6.67], [1.35, 0.39, 10.41], [2.76, 3.94, 3.89], [5.72, 0.18, 0.11], [5.72, 7.21, 6.03], [6.38, 5.2, 8.55], [7.94, 7.3, 3.76], [6.1, 8.12, 8.97], [3.02, 8.83, 6.89]]}}, "density": {"method": "The volume that VASP's r²SCAN+rVV10 gave after the learned potential's quench.", "known_error": "It was 4% from the measured density (root mean square) in 45 oxide glasses and dense films.", "g_per_cm3": 6.49}, "thermal_conductivity": {"method": "Calculated by the harmonic theory of Allen and Feldman, in r²SCAN+rVV10 without spin, by our plane-wave PAW DFT code. That relaxed the cell's atoms again at its volume, to 0.003 eV/Å, and found its force constants by perturbation theory, at 500 eV and Γ. They were interpolated to 4×4×4 wavevectors, with the long-ranged forces of the Born charges. A mode's diffusivity sums its couplings to the others by the heat flux, and we gave that sum's delta function a Gaussian's standard deviation of 0.95 meV, which is four spacings of the lower half of the modes. The modes have Bose–Einstein statistics, and the structure is frozen at every temperature. Anharmonicity, the long free paths of sound waves, any electrons' heat and a film's interfaces are left out.", "known_error": "It usually reads low, and it failed its check on films. For about 55 bulk oxide glasses at room temperature, it gave a median 0.8 of the measured value, and 0.65 to 1.1 for eight in ten. About a quarter of those were measured as diffusivities, which we multiplied by our own heat capacities. For 19 oxide and nitride films the median was 0.8 too, but that range was 0.5 to 1.6, and it predicted the changes between one laboratory's films no better than assuming none. In–Zn and In–Ga–Zn oxides read 0.45 to 0.75, and no oxide of Hf or Zr could be checked. Other temperatures are nearly unchecked, and the cold values can be much lower still, as Si₃N₄'s was at 100 K.", "cautions": ["Some of these results are doubtful; see the notes after them."], "at_300_k_w_per_m_k": 0.792, "along_x_y_and_z_at_300_k_w_per_m_k": [0.816, 0.787, 0.774], "by_temperature_w_per_m_k": {"100 K": 0.453, "150 K": 0.592, "200 K": 0.685, "250 K": 0.748, "300 K": 0.792, "400 K": 0.846, "500 K": 0.876, "600 K": 0.893}, "notes_on_the_results": {"cautions": ["In this cell, the Bragg reflections are near or over our limit for a glass, so there may be some crystalline order."]}}, "dielectric_response": {"method": "Perturbation theory in r²SCAN+rVV10 by our DFT code, on a shifted 2×2×2 mesh, with the ions' part from the harmonic modes at Γ. One soft mode can dominate that part in a cell.", "known_error": "These weren't themselves checked against measurements. In 356 oxide cells both constants were a median 2% above those of a method in VASP, whose static constant erred by about 25% against measured oxides. That one was 1.6 to 1.8 times too high for five of nine films with much La or Zr, and only 0.4 to 0.6 of the four highest measured constants, those of Nb₂O₅, SrTa₂O₆, LaLuO₃ and a bismuth borate.", "electronic_dielectric_constant": 4.35, "static_dielectric_constant": 16.8, "mean_born_charges_e": {"O": -2.09, "Sn": 4.15, "W": 5.67, "Zn": 2.22}}, "run_times": ["r²SCAN+rVV10 relaxation, perturbation theory with a field and Allen–Feldman sums in our DFT code (102 atoms): 605 s on 16 vCPUs (AMD EPYC)."]}